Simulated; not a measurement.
{"formula": "Sr3Rh2Au2Ge4", "space_group": "Immm", "property": "optical response and colour of a metal", "method": {"name": "r²SCAN", "program": "dft", "known_error": "In our tests on 21 metals, its reflectance near 633 nm missed the measured one by 4 percentage points in the median, but by 19 to 28 in copper, TiN and AuAl₂, and in an earlier test by 38 in VN."}, "notes": ["The spectrum is that of independent particles, without local fields or spin–orbit coupling. The free electrons' damping isn't calculated, but taken as 0.1 eV. The transitions between bands are smeared by 0.1 eV, and their lifetimes, which would smooth peaks and dips, are left out.", "A reflectance is a flat surface's at normal incidence, and the colour is that of its mirror reflection in daylight. They and ε are means over polarisations. The film is free-standing and has that mean ε, and the sunlight is AM1.5G. The sphere is far smaller than the wavelength, and a value for a range is a mean over photon energy.", "The lowest plasmon is taken as the first energy at which ε₁ rises through zero with an ε₂ under 2, or under 5 if that zero is sharp. The strongest peak of energy loss can lie far higher. Over 8 eV ε₁ often grazes zero, so the plasmon can be many eV wide, and another zero could have counted. Its energy hasn't been tested against measurement."], "values": {"unscreened_plasma_energy_of_free_electrons_eV": 3.03, "least_unscreened_plasma_energy_over_polarisations_eV": 2.09, "polarisation_of_plasmon_and_onset": "along a", "lowest_plasmon_eV": 13.29, "interband_onset_eV": null, "reflectance_percent": {"450 nm": 43, "550 nm": 49, "633 nm": 52, "650 nm": 53}, "permittivity_at_633_nm": {"ε1": -0.7, "ε2": 14}, "interband_ε2": {"0.5 eV": 32, "0.75 eV": 23, "1 eV": 29, "1.25 eV": 32, "1.5 eV": 22, "2 eV": 14, "3 eV": 8.8, "5 eV": 8.0}, "plasmonic_quality_−ε1/ε2_at_633_nm": 0.05, "colour_CIELAB": {"L*": 75, "a*": 1, "b*": 6, "C*": 6}, "sunlight_absorbed_by_an_opaque_piece_percent": 48, "daylight_through_a_10_nm_film_percent": 36, "width_of_hyperbolic_range_eV": 0.0, "absorption_of_a_small_sphere_in_water_um2_per_um3": {"400 to 700 nm": 22, "700 to 1350 nm": 6.5}, "mean_interband_ε2_from_800_to_2500_nm": 27}, "structure": {"cell": {"a": 4.315, "b": 4.362, "c": 25.59}, "sites": [["Sr", "2a", 0, 0, 0], ["Sr", "4j", 0.5, 0, 0.3516], ["Rh", "4i", 0, 0, 0.2496], ["Au", "4j", 0.5, 0, 0.1003], ["Ge", "4i", 0, 0, 0.4519], ["Ge", "4j", 0.5, 0, 0.2025]], "relaxed_in": "r²SCAN", "starting_structure": "a calculated one from the Open Quantum Materials Database"}, "ground_state": {"method": "r²SCAN", "program": "dft", "energy_above_hull_meV_per_atom": 5, "magnetic_order": "none"}, "notes_on_the_results": {"notes": ["The free electrons' plasma energy is 3.03 eV (3.5 along a, 3.3 along b and 2.1 along c). The plasmon is given for light polarised along a, where the crystal conducts best. That polarisation's ε₁ first rises through zero at 1.21 eV, but with an ε₂ of 9.7 that is too damped to count as a plasmon. The lowest zero that is sharp, or has little loss, is the plasmon at 13.29 eV.", "Up to 8 eV, the mean ε₂ of the transitions between bands has local peaks of 31 at 1.2 eV and 8.5 at 4.9 eV. For light polarised along a, the ε₂ of the transitions between bands is already over 1 at 0.3 eV, the lowest energy that is looked at, so no onset is given. A clear window, in which it stays under 1 just above the plasmon, is looked for only where the plasmon lies under 5 eV.", "At 633 nm, by axis, ε is 5.3 + 9.4i along a, 1.1 + 23i along b and −8.5 + 9.4i along c. Depending on the polarisation, it reflects 35% along a, 55% along b and 65% along c, a contrast of 30 points.", "The absorption of a small sphere of it in water has no strong, clear peak between 0.5 and 5 eV, but rises to 53 μm² per μm³ by 5 eV. The sphere's plasmon needs ε₁ near −3.5 and a small ε₂.", "From 0.3 eV, the lowest energy that is looked at, to 3.43 eV, ε₁ is negative for one polarisation and positive for another, and that is the widest of several such stretches. But to count as hyperbolic it has to be larger in size than ε₂ in both, and no such range is 0.05 eV wide. Within that stretch it comes nearest at 1.80 eV, where ε is 5.4 + 7.7i along a, 4.9 + 22i along b and −15 + 10i along c."]}, "run_times": {"this_property": ["r²SCAN single point with independent-particle optics (11 atoms, 240 k-points, 176 bands, k·p interpolation between the k-points): 4.1 min on 4 vCPUs (AMD EPYC)."]}}